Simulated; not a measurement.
{"material": "Tl(0001) on PtSi(111) (MnP structure)", "family": "metal films on silicides and a germanide", "design": {"metal": "Tl(0001)", "substrate": "PtSi(111)"}, "interface": "Tl(0001) on PtSi(111) (MnP structure)", "metal_structure": "hcp", "model": "A clean film on a clean face, at 0 K. It is strained to a common cell with at least six of its atoms to a layer, and never to a smaller one or a multiple of that, even where the two lattices match, so it usually meets the face at many different sites. The work of adhesion is the work to part them, or twice the metal's surface energy if that is less. The contact angle follows from it by the Young–Dupré equation.", "method": "r²SCAN+rVV10 with PAW at 450 eV, in the DFT code. The learned potential PET-MAD searched for the face's reconstruction and the film's placing, and DFT relaxed the lowest that it found, with the ceramic's lower half held and the film's outer layers rigid. There is no dipole correction. Each material's crystal and surface energy, and an insulator's band edges, were calculated once beforehand, and aren't among this design's timed runs.", "check_against_measurements": {"summary": "No measurement of wetting was found for these crystals, so the values are unchecked. On insulating oxides and halides, the same method's changes were 0.73 J/m² off, against 0.84 for predicting none.", "properties": {}}, "known_limit": "The work to part is the strained film's, while the metal's surface energy is the unstrained one. The contact angle, the cap on the work of adhesion and any interface energy therefore mix the two, and may be biased where the strain changes the film's area by over 5%, as it does in this cell. The size of that bias wasn't calculated.", "work_of_adhesion_J_per_m2": 0.94, "work_to_part_J_per_m2": 1.43, "work_to_part_before_sides_relax_J_per_m2": 1.65, "work_to_part_by_PET_MAD_J_per_m2": 1.14, "given_back_as_sides_relax_J_per_m2": {"film": 0.12, "ceramic": 0.1}, "contact_angle_degrees": 0, "metal_surface_energy_J_per_m2": 0.47, "ceramic_surface_energy_mean_of_both_faces_J_per_m2": 1.62, "first_layer_above_highest_ceramic_atom_angstrom": 1.93, "first_layer_to_nearest_ceramic_atom": {"Tl–Pt": {"least_angstrom": 2.8, "mean_angstrom": 2.96, "film_atoms": 8, "film_atoms_near_the_least": 8, "near_means_within_angstrom": 0.35}, "Tl–Si": {"least_angstrom": 2.97, "mean_angstrom": 3.23, "film_atoms": 8, "film_atoms_near_the_least": 5, "near_means_within_angstrom": 0.35}}, "in_the_top_angstrom_of_a_cell_of_the_bare_face": "3 Pt and 3 Si", "area_angstrom2": 88.7, "film_principal_strains": [0.0595, -0.0072], "angle_as_laid_between_film_shortest_in_plane_bond_and_face_shortest_repeat_degrees": 13.1, "k_mesh": [4, 2, 1], "crystals": ["PtSi is indexed in Pnma, with a = 5.602 Å, b = 3.598 Å, c = 5.934 Å, as DFT relaxed it. It started from the Crystallography Open Database's entry 2106969, which PET-MAD relaxed first."], "structure_relaxed_by_PET_MAD": {"cell_angstrom": [[-1.945, 6.662, 0.0], [-11.372, -6.662, 0.0], [0.0, 0.0, 31.141]], "elements": ["Pt", "Pt", "Si", "Si", "Pt", "Pt", "Si", "Si", "Si", "Si", "Pt", "Pt", "Si", "Si", "Pt", "Pt", "Pt", "Pt", "Si", "Si", "Pt", "Pt", "Si", "Si", "Si", "Si", "Pt", "Pt", "Si", "Si", "Pt", "Pt", "Pt", "Pt", "Si", "Si", "Pt", "Pt", "Si", "Si", "Si", "Si", "Pt", "Pt", "Si", "Si", "Pt", "Pt", "Pt", "Pt", "Si", "Si", "Pt", "Pt", "Si", "Si", "Si", "Si", "Pt", "Pt", "Si", "Si", "Pt", "Pt", "Tl", "Tl", "Tl", "Tl", "Tl", "Tl", "Tl", "Tl", "Tl", "Tl", "Tl", "Tl", "Tl", "Tl", "Tl", "Tl", "Tl", "Tl", "Tl", "Tl", "Tl", "Tl", "Tl", "Tl", "Tl", "Tl", "Tl", "Tl", "Tl", "Tl", "Tl", "Tl"], "positions_angstrom": [[-5.005, -0.172, 5.5], [-11.663, -0.172, 5.5], [-2.602, 5.944, 5.728], [-7.315, -0.718, 5.728], [-2.453, 0.935, 6.179], [-9.111, 0.935, 6.179], [-0.798, 2.681, 6.113], [-7.456, 2.681, 6.113], [-5.06, 2.088, 5.836], [-9.774, -4.574, 5.836], [-3.42, 3.707, 6.345], [-8.134, -2.954, 6.345], [-3.253, -1.38, 6.524], [-9.911, -1.38, 6.524], [-5.748, -1.968, 7.447], [-12.407, -1.968, 7.447], [-6.71, 0.835, 7.76], [-11.423, -5.827, 7.76], [-2.531, 0.504, 8.471], [-9.189, 0.504, 8.471], [-4.355, 2.1, 8.751], [-9.069, -4.562, 8.751], [-2.872, 3.994, 8.802], [-7.586, -2.668, 8.802], [-6.855, 2.941, 8.902], [-11.569, -3.721, 8.902], [-3.403, -1.806, 9.015], [-10.061, -1.806, 9.015], [-5.196, -0.194, 9.291], [-11.854, -0.194, 9.291], [-1.074, -0.575, 10.049], [-7.732, -0.575, 10.049], [-1.982, 2.176, 10.38], [-8.643, 2.176, 10.375], [-4.509, 1.786, 11.155], [-9.222, -4.881, 11.155], [-6.288, 3.42, 11.411], [-10.997, -3.249, 11.42], [-2.837, -1.337, 11.564], [-9.492, -1.345, 11.564], [-2.143, 4.265, 11.621], [-6.851, -2.4, 11.623], [-5.352, -0.52, 11.711], [-12.01, -0.519, 11.72], [-0.493, 1.118, 12.027], [-7.142, 1.127, 12.009], [-2.979, 0.802, 12.694], [-9.627, 0.8, 12.688], [-3.949, 3.574, 13.088], [-8.648, -3.101, 13.087], [-6.382, 3.048, 13.91], [-11.102, -3.624, 13.911], [-1.473, 4.652, 14.143], [-6.198, -1.99, 14.16], [-4.562, -0.309, 14.372], [-11.234, -0.26, 14.349], [-2.206, -1.053, 14.375], [-8.853, -1.031, 14.349], [-0.632, 0.742, 14.421], [-7.281, 0.764, 14.396], [-2.395, 2.422, 14.711], [-9.067, 2.407, 14.729], [-4.7, 1.881, 15.232], [-9.448, -4.743, 15.27], [-12.84, -1.077, 16.973], [-13.661, 2.269, 17.244], [-16.338, 0.204, 17.151], [-18.935, -2.726, 17.049], [-10.001, 0.925, 17.526], [-15.575, -2.997, 17.379], [-19.873, 0.567, 17.218], [-11.058, 4.405, 16.977], [-10.955, -1.564, 20.056], [-11.927, 1.792, 20.204], [-14.486, -0.656, 20.092], [-17.193, -3.243, 20.186], [-19.639, -5.688, 20.224], [-15.559, 2.651, 20.091], [-18.088, 0.054, 20.093], [-20.774, -2.387, 20.001], [-12.786, -1.992, 22.883], [-13.759, 1.339, 22.883], [-16.359, -1.159, 22.883], [-18.958, -3.658, 22.883], [-10.186, 0.506, 22.883], [-15.386, -4.49, 22.883], [-19.931, -0.327, 22.883], [-11.159, 3.837, 22.883], [-10.729, -1.437, 25.641], [-11.701, 1.894, 25.641], [-14.301, -0.604, 25.641], [-16.901, -3.102, 25.641], [-19.501, -5.601, 25.641], [-15.274, 2.727, 25.641], [-17.874, 0.228, 25.641], [-20.473, -2.27, 25.641]]}, "structure_relaxed_by_DFT": {"cell_angstrom": [[-1.945, 6.662, 0.0], [-11.372, -6.662, 0.0], [0.0, 0.0, 31.141]], "elements": ["Pt", "Pt", "Si", "Si", "Pt", "Pt", "Si", "Si", "Si", "Si", "Pt", "Pt", "Si", "Si", "Pt", "Pt", "Pt", "Pt", "Si", "Si", "Pt", "Pt", "Si", "Si", "Si", "Si", "Pt", "Pt", "Si", "Si", "Pt", "Pt", "Pt", "Pt", "Si", "Si", "Pt", "Pt", "Si", "Si", "Si", "Si", "Pt", "Pt", "Si", "Si", "Pt", "Pt", "Pt", "Pt", "Si", "Si", "Pt", "Pt", "Si", "Si", "Si", "Si", "Pt", "Pt", "Si", "Si", "Pt", "Pt", "Tl", "Tl", "Tl", "Tl", "Tl", "Tl", "Tl", "Tl", "Tl", "Tl", "Tl", "Tl", "Tl", "Tl", "Tl", "Tl", "Tl", "Tl", "Tl", "Tl", "Tl", "Tl", "Tl", "Tl", "Tl", "Tl", "Tl", "Tl", "Tl", "Tl", "Tl", "Tl"], "positions_angstrom": [[-5.005, -0.172, 5.5], [-11.663, -0.172, 5.5], [-2.602, 5.944, 5.728], [-7.315, -0.718, 5.728], [-2.453, 0.935, 6.179], [-9.111, 0.935, 6.179], [-0.798, 2.681, 6.113], [-7.456, 2.681, 6.113], [-5.06, 2.088, 5.836], [-9.774, -4.574, 5.836], [-3.42, 3.707, 6.345], [-8.134, -2.954, 6.345], [-3.253, -1.38, 6.524], [-9.911, -1.38, 6.524], [-5.748, -1.968, 7.447], [-12.407, -1.968, 7.447], [-6.71, 0.835, 7.76], [-11.423, -5.827, 7.76], [-2.531, 0.504, 8.471], [-9.189, 0.504, 8.471], [-4.355, 2.1, 8.751], [-9.069, -4.562, 8.751], [-2.872, 3.994, 8.802], [-7.586, -2.668, 8.802], [-6.855, 2.941, 8.902], [-11.569, -3.721, 8.902], [-3.403, -1.806, 9.015], [-10.061, -1.806, 9.015], [-5.196, -0.194, 9.291], [-11.854, -0.194, 9.291], [-1.074, -0.575, 10.049], [-7.732, -0.575, 10.049], [-1.991, 2.19, 10.373], [-8.652, 2.187, 10.367], [-4.527, 1.816, 11.136], [-9.247, -4.846, 11.137], [-6.311, 3.429, 11.405], [-11.024, -3.23, 11.417], [-2.863, -1.326, 11.531], [-9.516, -1.331, 11.533], [-2.162, 4.273, 11.624], [-6.872, -2.394, 11.623], [-5.382, -0.503, 11.688], [-12.044, -0.497, 11.696], [-0.532, 1.124, 11.986], [-7.184, 1.126, 11.966], [-3.039, 0.794, 12.683], [-9.694, 0.792, 12.671], [-3.99, 3.568, 13.052], [-8.692, -3.101, 13.052], [-6.432, 3.039, 13.885], [-11.151, -3.611, 13.889], [-1.541, 4.645, 14.102], [-6.26, -2.029, 14.094], [-4.642, -0.334, 14.327], [-11.298, -0.282, 14.342], [-2.25, -1.058, 14.355], [-8.908, -1.052, 14.366], [-0.68, 0.746, 14.325], [-7.335, 0.746, 14.305], [-2.455, 2.405, 14.686], [-9.131, 2.373, 14.694], [-4.773, 1.858, 15.164], [-9.525, -4.76, 15.218], [-12.893, -1.271, 16.986], [-13.687, 2.071, 17.187], [-16.4, 0.131, 17.083], [-19.011, -2.896, 17.027], [-10.062, 0.763, 17.442], [-15.656, -3.089, 17.328], [-19.896, 0.407, 17.108], [-11.138, 4.248, 16.985], [-10.948, -1.506, 19.911], [-11.852, 1.899, 20.019], [-14.424, -0.564, 19.925], [-17.161, -3.167, 20.058], [-19.594, -5.634, 20.031], [-15.518, 2.751, 19.911], [-18.038, 0.116, 19.946], [-20.737, -2.325, 19.881], [-12.815, -1.986, 22.584], [-13.787, 1.345, 22.584], [-16.387, -1.154, 22.584], [-18.987, -3.652, 22.584], [-10.215, 0.512, 22.584], [-15.415, -4.484, 22.584], [-19.96, -0.321, 22.584], [-11.188, 3.843, 22.584], [-10.758, -1.431, 25.342], [-11.73, 1.9, 25.342], [-14.33, -0.598, 25.342], [-16.93, -3.096, 25.342], [-19.53, -5.595, 25.342], [-15.302, 2.733, 25.342], [-17.902, 0.234, 25.342], [-20.502, -2.264, 25.342]]}, "work_of_adhesion_is_capped": "The calculated work to part is larger than the metal's own work of cohesion, so the work of adhesion is the latter. The work to part is the interface's, and a margin of under about 0.1 J/m² doesn't settle which would break first.", "notes_on_the_results": {"warnings": ["The ceramic's top, from which the height is taken, is at its highest Pt, and 0.30 Å above the bare face's. Of the atoms in its outer 1 Å, 2 of 6 Pt have risen by 0.24 to 0.30 Å and 2 of 6 Si have sunk by 0.25 to 0.26 Å. The rest have kept their heights within 0.1 Å."]}, "run_times": ["search of a film's placings with PET-MAD (96 atoms): 52 s on 16 vCPUs (Intel Xeon).", "r²SCAN+rVV10 relaxation of a slab, 5 runs (32 to 96 atoms): 59 to 333 s each on 16 vCPUs (AMD EPYC, Intel Xeon)."]}